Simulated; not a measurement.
{"formula": "Pd6Ag5Au", "space_group": "C2/m", "property": "relaxed structure and formation energy", "method": {"name": "r²SCAN", "program": "dft", "known_error": "On alloys and other crystals with few anions or none in our tests, it missed measured formation enthalpies by 0.05 eV per atom and volumes by 1.5% on average. Its competing phases and elements may have used any of our builds. Put on one zero, their energies agreed within 0.13 meV per atom in nine of ten, but about one magnetic run in fifty ended in another state."}, "notes": ["A learned potential took the relaxation's first steps, and DFT finished it. No distortion of lower symmetry was looked for, except any that an order of spins or orbitals brings, so the crystal may be unstable against one.", "The values with spin–orbit coupling rest on a further run, with no atom moved. All the others leave it out.", "The hull is built from a list of measured and predicted phases of these elements, in the same method. Most of those were relaxed by a learned potential and then loosely by DFT, which in a few left the potential's cell as it was.", "In our tests the cohesive energies of 22 transition metals missed by 0.4 eV per atom on average, and a compound carries its elements' errors in proportion.", "The states at the Fermi level are averaged over about 0.1 eV.", "A label such as Pd1 counts that element's sites, in the structure's order.", "The formation energy is relative to fcc Pd (ferromagnetic in r²SCAN, unlike the real metal; the moments lower that metal by about 10 meV per Pd atom), fcc Ag and fcc Au.", "Our list of phases has no other structure of this formula, so none was compared."], "values": {"formation_energy_eV_per_atom": -0.084, "energy_above_hull_meV_per_atom": 1, "cohesive_energy_eV_per_atom": 3.62, "band_gap_eV": 0.0, "states_at_fermi_level_per_eV_per_atom": 0.5, "unenhanced_sommerfeld_coefficient_mJ_per_K2_per_mol_of_atoms": 1.17, "density_g_per_cm3": 11.9, "volume_Å3_per_atom": 15.99, "magnetic_order": "none", "formation_energy_with_spin_orbit_eV_per_atom": -0.085, "band_gap_with_spin_orbit_eV": 0.0, "states_at_fermi_level_with_spin_orbit_per_eV_per_atom": 0.5, "dimensions_of_bonding": 3, "is_polar": false, "nearest_neighbours_Å": {"Pd–Ag": 2.82, "Pd–Pd": 2.82, "Ag–Ag": 2.83, "Pd–Au": 2.83}, "neighbours": {"Pd1": "6 Pd (2 at 2.82 and 4 at 2.83 Å), 5 Ag (2 at 2.82 and 3 at 2.83 Å) and 1 Au at 2.83 Å [cuboctahedron]", "Pd2": "6 Pd (2 at 2.82 and 4 at 2.83 Å), 5 Ag (3 at 2.82 and 2 at 2.83 Å) and 1 Au at 2.83 Å [cuboctahedron]", "Ag1": "6 Pd (4 at 2.82 and 2 at 2.83 Å) and 6 Ag at 2.83 Å [cuboctahedron]", "Ag2": "6 Pd at 2.82 Å and 6 Ag (5 at 2.83 and 1 at 2.84 Å) [cuboctahedron]", "Ag3": "3 Ag at 2.83 Å, 3 Au at 2.83 Å and 6 Pd at 2.83 Å [cuboctahedron]", "Au": "6 Pd at 2.83 Å and 6 Ag at 2.83 Å [cuboctahedron]"}, "lowest_mixture_of_other_formulas": [{"formula": "PdAg", "space_group": "R-3m", "share_of_atoms": 0.667, "formation_energy_eV_per_atom": -0.076, "structure_is_from": "the Materials Project"}, {"formula": "Pd2AgAu", "space_group": "Imma", "share_of_atoms": 0.333, "formation_energy_eV_per_atom": -0.104, "structure_is_by_analogy": true}], "energy_above_that_mixture_meV_per_atom": 1}, "structure": {"cell": {"a": 4.9, "b": 8.487, "c": 9.375, "beta": 100.11}, "sites": [["Pd", "4i", 0.2512, 0, 0.7505], ["Pd", "8j", 0.2497, 0.3338, 0.7503], ["Ag", "2a", 0, 0, 0], ["Ag", "4g", 0, 0.3329, 0], ["Ag", "4h", 0, 0.1667, 0.5], ["Au", "2d", 0, 0.5, 0.5]], "relaxed_in": "r²SCAN", "before_relaxation": {"source": "a calculated one from the Alexandria database", "space_group": "C2/m", "cell": {"a": 4.948, "b": 8.572, "c": 9.49, "beta": 100.04}, "sites": [["Pd", "4i", 0.2513, 0, 0.7504], ["Pd", "8j", 0.2492, 0.3339, 0.7502], ["Ag", "2a", 0, 0, 0], ["Ag", "4g", 0, 0.333, 0], ["Ag", "4h", 0, 0.1666, 0.5], ["Au", "2d", 0, 0.5, 0.5]]}}, "notes_on_the_results": {"notes": ["The relaxed crystal is itself among the listed phases, one from OQMD.", "No lower state came from starting with parallel spins."]}, "run_times": {"relaxation_and_ground_state": ["The learned potential PET-MAD, first guess at the structure, which DFT may not use (12 atoms): 12 s on 4 vCPUs (Intel Xeon).", "r²SCAN single point, 2 runs (12 atoms): 18 s (48 k-points, spin-polarised) and 23 s (196 k-points, light settings) on 4 vCPUs (Intel Xeon).", "r²SCAN single point, 3 runs (12 atoms): from 9 s to 32 s (both of those: 196 k-points, spin-polarised, light settings) on 16 vCPUs, summing to 63 s.", "r²SCAN relaxation, 2 runs (12 atoms): 19 s (245 k-points, 5 steps) and 23 s (500 k-points, 4 steps) on 16 vCPUs.", "r²SCAN single point with band energies (12 atoms, 256 k-points, bands at 330 k-points): 22 s on 16 vCPUs (Intel Xeon).", "r²SCAN single point with density of states (12 atoms, 108 k-points, 864-point k-mesh for the density of states): 20 s on 16 vCPUs (AMD EPYC).", "r²SCAN+SOC single point with density of states (12 atoms, 108 k-points, 864-point k-mesh for the density of states): 60 s on 16 vCPUs (AMD EPYC).", "Together these used 59 vCPU-minutes."]}}